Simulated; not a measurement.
{"formula": "Pd2PtBi4", "space_group": "C2/m", "property": "orbital make-up of the electronic states", "method": {"name": "r²SCAN+rVV10, with Löwdin's projections of the states", "program": "our DFT code", "known_error": "In our tests on 61 crystals, our DFT code and VASP agreed within 0.05 eV on a centre and 1 point on a share nine times in ten, but another choice of orbitals often changes a share by 10 to 60% of itself, and typically moves a centre by 0.1 eV, or by 0.3 for an early metal's d and 0.7 for a metal's p."}, "notes": ["Our DFT code projects the states on free atoms' orbitals, made orthogonal by Löwdin's method, and our own script averages over energy, so counts and shares are approximate.", "A shell's centre is the mean energy of the middle 80% of its filled states, over all its element's atoms, and its marks are the means around their 10% and 90% points. Its count includes its share of the bonds, so a formally empty shell has one too.", "Energies are from the Fermi level, and states are counted down to −12 eV, or −17 for Bi 6s and Bi 6p. A shell may have gaps between its marks, so its centre is a mean and needn't be a level. Weight in a distant band can pull a mark far out, and the centre too.", "Densities of states are of both spins, and are converged to about 5%, except beside narrow peaks and in dips. Those at the Fermi level are averaged over about 0.1 eV, so beside a steep edge they take in its tail.", "The rest of the states lies in shells that aren't named, such as most elements' outer s, or in no orbital, as between the atoms. Most metals' empty p shells aren't projected on, so their neighbours' counts and shares take in part of that weight.", "These states are calculated without spin–orbit coupling, which would split Bi 6p and Pt 5d."], "structure": {"cell": {"a": 13.192, "b": 4.212, "c": 7.115, "beta": 120.98}, "sites": [["Pd", "4i", 0.2568, 0, 0.2771], ["Pt", "2a", 0, 0, 0], ["Bi", "4i", 0.1143, 0, 0.4619], ["Bi", "4i", 0.3707, 0, 0.0353]], "relaxed_in": "r²SCAN+rVV10", "starting_structure": "a calculated one from the Alexandria database"}, "values": {"filled_shells": {"Pd 4d": {"electrons_per_atom": 9.3, "centre_eV": -3.31, "lower_mark_eV": -4.7, "upper_mark_eV": -1.9}, "Pt 5d": {"electrons_per_atom": 9.0, "centre_eV": -3.61, "lower_mark_eV": -5.1, "upper_mark_eV": -1.8}, "Bi 6s": {"electrons_per_atom": 1.8, "centre_eV": -11.09, "lower_mark_eV": -12.4, "upper_mark_eV": -5.2}, "Bi 6p": {"electrons_per_atom": 3.1, "centre_eV": -3.22, "lower_mark_eV": -5.8, "upper_mark_eV": -0.7}}, "states_at_the_fermi_level_per_eV_per_atom": 0.42, "mean_states_per_eV_per_atom_in_ranges_from_the_fermi_level": {"−1.5 to 0 eV": 0.52, "−0.3 to 0 eV": 0.42, "0 to 0.3 eV": 0.42, "0 to 1.5 eV": 0.42}, "shares_at_the_fermi_level_percent": {"Bi 6p": 64, "Pd 4d": 13, "Pt 5d": 10, "Bi 6s": 6, "the rest": 6}, "states_at_the_fermi_level_per_eV_per_atom_of_its_element": {"Pd 4d": 0.2, "Pt 5d": 0.29, "Bi 6s": 0.044, "Bi 6p": 0.47}}, "ground_state": {"method": "r²SCAN+rVV10", "program": "our DFT code", "energy_above_hull_meV_per_atom": 46, "magnetic_order": "none"}, "notes_on_the_results": {"notes": ["Within 1.5 eV of the Fermi level the density of states, per eV and atom and averaged over about 0.1 eV, is highest (0.65) at −1.20 eV. Within 1.5 eV of the Fermi level it is lowest (0.36) at +0.95 eV."]}, "run_times": {"this_property": ["Our DFT code, r²SCAN+rVV10 single point with density of states (7 atoms, 10×10×10 k-mesh, 18×18×18 k-mesh for the density of states): 2.3 min on 16 vCPUs (Intel Xeon)."]}}